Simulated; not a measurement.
{"formula": "SrPd2P3", "space_group": "P2_1/c", "property": "spin–orbit splittings at the band edges", "method": {"name": "r²SCAN with spin–orbit coupling", "program": "dft", "known_error": "In our tests on 11 semiconductors with no atom heavier than tellurium, r²SCAN's split-off energies were typically 5% under the measured ones (in Carrier and Wei, arXiv:cond-mat/0403409), while its gaps are usually too narrow, and its spin splittings have had only one test against measurement (Sakano et al., arXiv:1205.3005)."}, "notes": ["The bands, and so the gap, were made self-consistent with spin–orbit coupling, with no atom moved.", "The crystal has an inversion, which with time reversal keeps every level twofold, so no band's spins are split.", "Coordinates of k are in the reciprocal axes of the conventional cell."], "caution": "The crystal's structure or ground state is in some doubt; see the notes after the results.", "values": {"r²SCAN_gap_without_the_coupling_eV": 0.29, "r²SCAN_gap_with_the_coupling_eV": 0.3, "valence_top_at": "zone-boundary point k = (0, 0.5, 0.5)", "conduction_bottom_at": "near k = (0.33, 0.39, −0.1)", "valence_spin_splitting_meV": 0, "valence_spin_splitting_coefficient_α_eV_Å": 0, "conduction_spin_splitting_meV": 0, "conduction_spin_splitting_coefficient_α_eV_Å": 0}, "structure": {"cell": {"a": 8.376, "b": 5.819, "c": 11.059, "beta": 104.95}, "sites": [["Sr", "4e", 0.2392, 0.0782, 0.3582], ["Pd", "2a", 0, 0, 0], ["Pd", "2b", 0.5, 0, 0], ["Pd", "4e", 0.3338, 0.5219, 0.1654], ["P", "4e", 0.0654, 0.1189, 0.575], ["P", "4e", 0.2719, 0.6097, 0.586], ["P", "4e", 0.447, 0.1596, 0.178]], "relaxed_in": "r²SCAN", "starting_structure": "a guess, made by putting other elements into a known structure and scaling its cell"}, "ground_state": {"method": "r²SCAN", "program": "dft", "energy_above_hull_meV_per_atom": 22, "magnetic_order": "none"}, "notes_on_the_results": {"notes": ["Without the coupling, neither edge is a threefold level that lies clear of the other bands, so no split-off energy is given.", "The remaining notes are on the crystal's structure and ground state.", "In r²SCAN, a gap as narrow as this crystal's is often half the real one, or less."]}, "run_times": {"this_property": ["r²SCAN+SOC single point with band energies (24 atoms, 36 k-points, with a search for the band edges over many further k-points): 47 s on 16 vCPUs (Intel Xeon)."]}}